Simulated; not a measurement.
{"molecule": "SeCl(NEt2)", "what": "The cross section and rate for the ionisation of chloro(diethylamido)selenium by electrons, with its polarisability, in the gas", "formula": "C4H10ClNSe", "ligands": {"NEt2": "diethylamido"}, "about": "Each species is calculated as one molecule in vacuum, in its lowest form found. Molecules are chosen to fill series, and some have never been made.", "series": ["The ions of MCl(NEt2), in the gas", "The ions of Se(NEt2)X, in the gas", "The ions of SeClX, in the gas"], "method": {"structure": "The lowest form found of the neutral, a singlet, from starts that the learned potential OrbMol-v2 proposed. It was relaxed in ωB97X-D3(BJ), in PySCF.", "cross_section": "The binary-encounter-Bethe (BEB) model of Kim and Rudd (Phys. Rev. A 50, 3954), a formula with no fitted constant, on the binding and kinetic energies of Hartree–Fock orbitals from PySCF 2.15.1. Those are in def2-TZVP. The level with the largest share (94%) of the orbital that ωB97X-D3(BJ)'s ion lacks is moved to ωB97M-V's vertical ionisation energy, as is any that lies above that, and the others keep Hartree–Fock's energies, which are often too deep. The rates depend strongly on those levels, so they're rougher than the peak. It's the total over all the ions that a collision gives, but leaves out excitation followed by autoionisation. Orbitals of like energies are listed together. Atoms beyond Ne have that basis uncontracted, and SBKJC core potentials, after Huo and Kim (Chem. Phys. Lett. 319, 576). Ionisation from those cores is left out.", "on_G₀W₀'s_levels": "The same sum, on ωB97X-D3(BJ)'s orbitals in that basis, with their binding energies from PySCF's G₀W₀ (density-fitted, by analytic continuation), and with no level moved. Each estimates a band of the photoelectron spectrum, without spin–orbit coupling, though beyond about 20 eV a real band often breaks up into satellites. Levels that DFT puts deeper than 40 eV only keep DFT's energies, and are marked so. A level's make-up is Löwdin's, in the free atoms' orbitals.", "dipole_and_polarisability": "ωB97M-V without its VV10 term, in PySCF, with all electrons in x2c-TZVPPall and diffuse functions. The polarisability is the electronic part alone, from the dipole in small static fields."}, "checks_against_measurements": ["On 13 measured peak cross sections of main-group molecules (etchants, CO2 and halides of Si, Ga, Ge and Sn), BEB on Hartree–Fock's levels is off by a mean of 1.54 Å² (20.6%), and it misses the limits that were set beforehand (20% in values, 50% in their differences, and 85% of those with the right sign). Its mean signed error is -9.8%, and its largest is 3.71 Å². Its differences between related molecules are 38% off, and 10 of the 11 that are clearly not zero have the right sign. On those 13, BEB on G₀W₀'s levels is off by 22.7%, and misses the limits too. On 7 more (alcohols, oxides of nitrogen and C2H2), which are too few to judge, the two are off by 12.5% and 20.6%, or 16.1% and 19.5% with a rough value for SiMe4.", "The rates, and the cross sections away from the peak, aren't checked.", "On 240 measured photoelectron bands up to 20 eV, of 50 small closed-shell molecules with no metal (matched in order), G₀W₀ is off by a mean of 0.24 eV (1.6%) and at most 1.0 eV, which passes the limit of 3% that was set beforehand. On 58 measured first bands of closed shells, many with heavy atoms, G₀W₀ is off by a mean of 0.15 eV (1.3%) and at most 0.5 eV, which passes the limit of 3% that was set beforehand. Radicals' aren't checked.", "On 16 measured polarisabilities (of hydrides, halides, three metallocenes and OsO4), ωB97M-V is off by a mean of 0.31 Å³ (3.6%), which passes the limit of 6% that was set beforehand, as do its trends. It had no case like this one, so this counts as unchecked."], "vertical_ionisation_energy_eV": {"ωB97M-V": 8.58, "PBE0-D3(BJ)": 8.41, "r²SCAN-D4": 8.28, "B2GP-PLYP-D3(BJ)": 8.49, "CCSD(T)": 8.58}, "Hartree–Fock_orbitals_[binding_eV,kinetic_eV,electrons]": [[9.2, 21.3, 2, "moved to the ionisation energy"], [10.5, 40.4, 2], [11.8, 26.8, 2], [13.0, 23.3, 4], [13.4, 29.8, 2], [13.7, 37.3, 2], [14.1, 29.2, 4], [14.5, 27.6, 2], [15.4, 27.7, 2], [16.4, 32.3, 2], [16.7, 25.0, 2], [17.8, 30.2, 2], [18.0, 24.4, 2], [21.0, 31.4, 2], [23.0, 37.5, 2], [24.8, 25.2, 2], [26.9, 35.1, 2], [28.4, 36.2, 2], [29.6, 15.2, 2], [33.9, 42.6, 2], [306.0, 435.9, 8], [424.4, 602.0, 2]], "BEB_cross_section_Å²": {"10 eV": 0.35, "12 eV": 0.99, "15 eV": 2.81, "20 eV": 7.12, "30 eV": 13.4, "50 eV": 18.6, "70 eV": 19.6, "100 eV": 18.9, "200 eV": 14.8, "500 eV": 8.58, "1000 eV": 5.17}, "its_peak": {"eV": 72, "Å²": 19.6}, "BEB_rate_coefficient_for_Maxwellian_electrons_m³_per_s": {"kT = 2 eV": {"value": 5.8e-16, "with_the_methods'_highest_and_lowest_ionisation_energies": [5.8e-16, 6.6e-16]}, "kT = 3 eV": {"value": 4.2e-15, "with_the_methods'_highest_and_lowest_ionisation_energies": [4.2e-15, 4.6e-15]}, "kT = 5 eV": {"value": 2.6e-14, "with_the_methods'_highest_and_lowest_ionisation_energies": [2.6e-14, 2.7e-14]}, "kT = 10 eV": {"value": 1.4e-13, "with_the_methods'_highest_and_lowest_ionisation_energies": [1.4e-13, 1.4e-13]}}, "on_G₀W₀'s_levels": {"G₀W₀_levels_[binding_eV,kinetic_eV,electrons,make-up]": [[8.7, 21.8, 2, "75% Se 4p, 20% Cl 3p"], [9.5, 41.4, 2, "59% N 2p"], [11.1, 27.0, 2, "74% Cl 3p"], [11.8, 22.1, 2, "78% Cl 3p"], [12.3, 25.9, 2, "30% Cl 3p, 23% Se 4p"], [12.7, 30.3, 2, "52% C 2p, 45% H 1s"], [12.8, 38.5, 2, "70% C 2p"], [13.4, 29.8, 4, "49% C 2p, 31% H 1s"], [13.6, 26.4, 2, "38% C 2p, 26% H 1s"], [14.5, 28.9, 2, "58% C 2p, 28% H 1s"], [15.1, 32.7, 2, "40% C 2p, 23% N 2p"], [15.6, 25.5, 2, "65% C 2p, 30% H 1s"], [16.4, 30.6, 2, "52% C 2p, 23% N 2p"], [16.6, 24.7, 2, "51% C 2p, 21% H 1s"], [18.9, 32.7, 2, "23% C 2p, 22% H 1s"], [20.5, 38.7, 2, "39% C 2s, 33% H 1s"], [21.9, 27.3, 2, "24% Se 4s"], [23.4, 33.6, 2, "37% C 2s, 20% H 1s"], [24.8, 37.1, 2, "57% C 2s, 24% H 1s"], [25.1, 16.2, 2, "67% Cl 3s"], [28.7, 42.2, 2, "43% N 2s, 20% C 2s"], [280.0, 435.5, 8, "99% C 1s", "DFT's"], [393.3, 601.4, 2, "100% N 1s", "DFT's"]], "BEB_cross_section_Å²": {"10 eV": 0.373, "12 eV": 1.21, "15 eV": 3.71, "20 eV": 8.72, "30 eV": 15.8, "50 eV": 21.2, "70 eV": 22.0, "100 eV": 21.1, "200 eV": 16.4, "500 eV": 9.41, "1000 eV": 5.66}, "its_peak": {"eV": 69, "Å²": 22.0}, "BEB_rate_coefficient_for_Maxwellian_electrons_m³_per_s": {"kT = 2 eV": 7.1e-16, "kT = 3 eV": 5.2e-15, "kT = 5 eV": 3.2e-14, "kT = 10 eV": 1.6e-13}, "agreement": "Its first level, at 8.68 eV, is 1% above ωB97M-V's vertical ionisation energy. Its peak is 13% above that on Hartree–Fock's levels, and its rate at kT = 3 eV is 24% above theirs."}, "in_ωB97M-V": {"dipole_moment_D": 2.59, "mean_polarisability_Å³": 15.3}, "atoms_in_ωB97X-D3(BJ)_Å": "Se 0.000 0.000 0.000; Cl -0.087 2.205 -0.094; C 2.838 -0.417 1.359; C 2.780 0.041 -0.089; N 1.553 -0.352 -0.796; C 1.641 -0.102 -2.243; C 0.505 -0.710 -3.050; H 3.839 -0.211 1.768; H 2.102 0.108 1.984; H 2.647 -1.498 1.435; H 2.909 1.139 -0.150; H 3.614 -0.410 -0.651; H 1.706 0.987 -2.430; H 2.599 -0.539 -2.569; H 0.392 -1.781 -2.820; H 0.724 -0.605 -4.124; H -0.453 -0.211 -2.848", "run_times": ["ωB97X-D3(BJ) relaxations of a neutral species, with its vibrations, and its single points in four functionals and with spin–orbit coupling, and its ions at that structure, its Hartree–Fock orbitals and its dipole in small fields, in PySCF (17 atoms): 923 s on 8 vCPUs (AMD EPYC).", "ωB97X-D3(BJ) single points of a neutral and its cation, with the neutral's Hartree–Fock orbitals and G0W0 levels, in PySCF (17 atoms): 153 s on 8 vCPUs (Intel Xeon)."]}